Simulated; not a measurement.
{"formula": "Pd4SnGe3", "space_group": "Pm", "property": "relaxed structure and formation energy", "method": {"name": "r²SCAN", "program": "dft", "known_error": "On alloys and other crystals with few anions or none in our tests, it missed measured formation enthalpies by 0.05 eV per atom and volumes by 1.5% on average. Its competing phases and elements may have used any of our builds. Put on one zero, their energies agreed within 0.13 meV per atom in nine of ten, but about one magnetic run in fifty ended in another state."}, "notes": ["A learned potential took the relaxation's first steps, and DFT finished it. No distortion of lower symmetry was looked for, except any that an order of spins or orbitals brings, so the crystal may be unstable against one.", "The values with spin–orbit coupling rest on a further run, with no atom moved. All the others leave it out.", "The hull is built from a list of measured and predicted phases of these elements, in the same method. Most of those were relaxed by a learned potential and then loosely by DFT, which in a few left the potential's cell as it was.", "In our tests the cohesive energies of 22 transition metals missed by 0.4 eV per atom on average, and a compound carries its elements' errors in proportion.", "The states at the Fermi level are averaged over about 0.1 eV.", "A label such as Pd1 counts that element's sites, in the structure's order.", "The formation energy is relative to fcc Pd (ferromagnetic in r²SCAN, unlike the real metal; the moments lower that metal by about 10 meV per Pd atom), grey Sn and diamond Ge.", "Our list of phases has no other structure of this formula, so none was compared.", "r²SCAN puts grey tin, the reference for Sn, about 0.1 eV per atom too far below white tin, the metal (against the real difference in Mehl et al., arXiv:2010.07168). So a metal's formation energy can be about 0.1 eV too high for each Sn atom, as our fit to measured intermetallics also finds, with a wide scatter. That changes its energy above the hull only where elemental Sn is a competing phase."], "values": {"formation_energy_eV_per_atom": -0.424, "energy_above_hull_meV_per_atom": 16, "cohesive_energy_eV_per_atom": 4.34, "band_gap_eV": 0.0, "states_at_fermi_level_per_eV_per_atom": 0.27, "unenhanced_sommerfeld_coefficient_mJ_per_K2_per_mol_of_atoms": 0.64, "density_g_per_cm3": 9.3, "volume_Å3_per_atom": 17.01, "magnetic_order": "none", "formation_energy_with_spin_orbit_eV_per_atom": -0.42, "band_gap_with_spin_orbit_eV": 0.0, "states_at_fermi_level_with_spin_orbit_per_eV_per_atom": 0.27, "dimensions_of_bonding": 3, "is_polar": true, "nearest_neighbours_Å": {"Pd–Ge": 2.5, "Pd–Sn": 2.65}, "neighbours": {"Pd1": "5 Ge (1 at 2.51, 2 at 2.57 and 2 at 2.67 Å), 1 Sn at 2.73 Å and 3 Pd (2 at 2.94 and 1 at 2.97 Å)", "Pd2": "5 Ge (2 at 2.57, 1 at 2.59 and 2 at 2.63 Å), 1 Sn at 2.65 Å and 4 Pd (1 at 2.97, 1 at 3.09 and 2 at 3.12 Å)", "Pd3": "4 Ge (1 at 2.50, 2 at 2.61 and 1 at 2.81 Å), 2 Sn at 2.66 Å and 3 Pd (1 at 2.91 and 2 at 2.94 Å)", "Pd4": "4 Ge (1 at 2.50, 2 at 2.53 and 1 at 2.72 Å), 2 Sn at 2.73 Å and 3 Pd (1 at 2.91 and 2 at 3.12 Å)", "Sn": "6 Pd (1 at 2.65, 2 at 2.66 and 3 at 2.73 Å) and 2 Ge at 3.07 Å", "Ge1": "6 Pd at 2.51 to 2.61 Å", "Ge2": "6 Pd at 2.50 to 2.81 Å and 2 Sn at 3.07 Å", "Ge3": "6 Pd at 2.50 to 2.72 Å"}, "shortest_distances_of_other_pairs_Å": {"Ge–Ge": 3.04, "Sn–Sn": 3.62}, "lowest_mixture_of_other_formulas": [{"formula": "PdGe", "space_group": "Pnma", "share_of_atoms": 0.75, "formation_energy_eV_per_atom": -0.418, "structure_is_from": "the Materials Project"}, {"formula": "PdSn", "space_group": "Pnma", "share_of_atoms": 0.25, "formation_energy_eV_per_atom": -0.503, "structure_is_from": "the Materials Project"}], "energy_above_that_mixture_meV_per_atom": 16}, "structure": {"cell": {"a": 5.906, "b": 3.623, "c": 6.36, "beta": 90.21}, "sites": [["Pd", "1a", 0, 0, 0], ["Pd", "1a", 0.4888, 0, 0.894], ["Pd", "1b", 0.014, 0.5, 0.3645], ["Pd", "1b", 0.4867, 0.5, 0.4952], ["Sn", "1a", 0.812, 0, 0.6066], ["Ge", "1a", 0.3138, 0, 0.2674], ["Ge", "1b", 0.1913, 0.5, 0.775], ["Ge", "1b", 0.6901, 0.5, 0.1114]], "relaxed_in": "r²SCAN", "before_relaxation": {"source": "a calculated one from the Open Quantum Materials Database", "space_group": "Pm", "cell": {"a": 5.927, "b": 3.718, "c": 6.343, "beta": 90.23}, "sites": [["Pd", "1a", 0, 0, 0], ["Pd", "1a", 0.4903, 0, 0.8901], ["Pd", "1b", 0.0188, 0.5, 0.3606], ["Pd", "1b", 0.4919, 0.5, 0.4957], ["Sn", "1a", 0.817, 0, 0.5995], ["Ge", "1a", 0.3174, 0, 0.2706], ["Ge", "1b", 0.1936, 0.5, 0.7791], ["Ge", "1b", 0.6921, 0.5, 0.104]]}}, "notes_on_the_results": {"notes": ["The relaxed crystal is itself among the listed phases, one from OQMD.", "No lower state came from starting with parallel spins."]}, "run_times": {"relaxation_and_ground_state": ["The learned potential PET-MAD, first guess at the structure, which DFT may not use (8 atoms): 12 s on 4 vCPUs (AMD EPYC).", "r²SCAN single point, 4 runs (8 atoms): from 17 s (224 k-points, light settings) to 34 s (224 k-points, spin-polarised, light settings) on 4 vCPUs (AMD EPYC), summing to 97 s.", "r²SCAN single point (8 atoms, 660 k-points): 19 s on 16 vCPUs (AMD EPYC).", "r²SCAN relaxation (8 atoms, 280 k-points, 5 steps): 15 s on 16 vCPUs (AMD EPYC).", "r²SCAN single point with band energies (8 atoms, 320 k-points, bands at 435 k-points): 17 s on 16 vCPUs (AMD EPYC).", "r²SCAN single point with density of states (8 atoms, 144 k-points, 1,152-point k-mesh for the density of states): 16 s on 16 vCPUs (AMD EPYC).", "r²SCAN+SOC single point with density of states (8 atoms, 144 k-points, 1,152-point k-mesh for the density of states): 47 s on 16 vCPUs (AMD EPYC).", "Together these used 38 vCPU-minutes."]}}